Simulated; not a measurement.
{"formula": "Nb3Br8", "space_group": "R-3m", "property": "relaxed structure and ground state", "method": {"name": "PBEsol", "program": "dft", "in_general": "The crystal is relaxed with density functional theory in a plane-wave PAW code, using PBEsol, a GGA functional, with spin. DFT starts from a learned potential's guess (PET-MAD or PET-OMat) where that lies near the starting structure, and from the starting structure too where the guess goes far. A few collinear magnetic orders are tried wherever a moment survives, and the relaxation keeps the starting symmetry unless such an order lowers it. All this is at 0 K, for perfectly ordered crystals, without zero-point energy, spin–orbit coupling, a Hubbard U or long-range dispersion forces."}, "structure": {"cell": {"a": 7.027, "c": 39.566}, "sites": [["Nb", "18h", 0.1355, 0.8645, 0.4164], ["Br", "6c", 0, 0, 0.2153], ["Br", "6c", 0, 0, 0.3671], ["Br", "18h", 0.1639, 0.8361, 0.953], ["Br", "18h", 0.1658, 0.8342, 0.5396]], "relaxed_in": "PBEsol", "starting_structure": "a measured one from the Crystallography Open Database", "before_relaxation": {"space_group": "R-3m", "cell": {"a": 7.08, "c": 38.975}, "sites": [["Nb", "18h", 0.1357, 0.8643, 0.4159], ["Br", "6c", 0, 0, 0.2152], ["Br", "6c", 0, 0, 0.3648], ["Br", "18h", 0.163, 0.837, 0.9545], ["Br", "18h", 0.1663, 0.8337, 0.5398]]}}, "values": {"volume_Å3_per_atom": 25.64, "density_g_per_cm3": 5.4, "formation_energy_eV_per_atom": -0.976, "band_gap_eV": 0.07, "least_direct_gap_eV": 0.07, "magnetic_order": "none"}, "measured": ["Measured at an unlisted temperature: a = 7.080 Å and c = 38.975 Å (Journal of the Less-Common Metals 11, 31, 1966; COD 1539108). The relaxed volume is the same. In the measured cell, the relaxed fractional coordinates put every atom within 0.09 Å of its measured place."], "notes_on_the_results": {"notes": ["Relaxed Nb₃Br₈: space group R-3m, 22 atoms in the primitive cell, 25.64 Å³ per atom, 5.40 g/cm³", "Neighbours: Nb has 6 Br at 2.55 to 2.78 Å and 2 Nb at 2.86 Å [NbBr₆ octahedron, angles 80 to 111°]. Br1 has 3 Nb at 2.78 Å. Br2 has 3 Nb at 2.56 Å. Br3 has 2 Nb at 2.67 Å (103° apart). Br4 has 2 Nb at 2.55 Å (68° apart).", "The strongest bonds, judged by their lengths, form layers, and the shortest contact between those is Br–Br at 3.73 Å.", "Formation energy: −0.976 eV per atom, from bcc Nb (space group Im-3m) and solid Br₂ (space group Cmce).", "Magnetism: no moments. No lower state came from starting with parallel or opposed spins.", "Band gap (PBEsol): 0.07 eV, direct, at the zone-boundary point k = (0, 0, 1.5). Here k is in the reciprocal axes of the conventional cell."]}, "run_times": {"this_calculation": ["PBEsol single point, 8 runs (22 atoms): from 7 s to 31 s (both of those: 32 k-points, spin-polarised, light settings) on 4 vCPUs (AMD EPYC), summing to 2.0 min.", "PBEsol single point, 3 runs (44 atoms, 16 k-points, spin-polarised, light settings): 12 to 30 s each on 16 vCPUs (AMD EPYC), summing to 60 s.", "PBEsol relaxation (22 atoms, 32 k-points, 8 steps): 17 s on 4 vCPUs (AMD EPYC).", "PBEsol relaxation, 2 runs (22 atoms): 7 s (196 k-points, 2 steps) and 13 s (81 k-points, 3 steps) on 16 vCPUs (AMD EPYC).", "PBEsol single point with band energies (22 atoms, 100 k-points, bands at 50 k-points): 15 s on 16 vCPUs (Intel Xeon).", "PBEsol single point with band energies (22 atoms, 100 k-points, bands at 3 k-points): 10 s on 4 vCPUs (AMD EPYC).", "Together these used 35 vCPU-minutes."]}}